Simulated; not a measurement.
{"formula": "Sr2TiO4", "space_group": "I4/mmm", "property": "point defect", "of": {"defect": "O vacancy", "site": ["O", "4e", 0, 0, 0.1579]}, "method": {"name": "r²SCAN supercell at one k-point, searched from several starting structures in PBEsol, corrected for its size, and set against HSE06's band edges", "program": "VASP 6.6.1, with our DFT code for the band edges and the permittivity, our DFT code for the search for higher spins, and pydefect 0.10.1 for the correction", "known_error": "Seven anion vacancies' levels were 0.6 eV from measured ones on average; formation energies were 0.5 eV off for Schottky and Frenkel pairs, nearly all in halides, and a like calculation of neutral oxygen vacancies was 0.8 eV off."}, "notes": ["Charges from +2 to 0 were calculated, in a supercell of 63 atoms whose images lie 10.4 Å apart. There, at one mean-value k-point, away from Γ, VASP relaxed five defect structures with PBEsol, and then, with r²SCAN, the best at each charge that the defect held. A relaxation stops, often at its first step in the second functional, once it is predicted to gain under 4 meV more in the first or 8 meV in the second, and that gain is counted. One that runs out of steps may have up to 50 meV left. The size correction (after Kumagai and Oba) uses a static permittivity of 19 to 80 by axis. Of two sites it is on the one that is lowest at a charge of +2, by 0.06 eV in PBEsol. Its other charges were started only there, and on another site its levels may differ.", "In such a compound of Ti, HSE06's gap may be too wide as well as too narrow, and the levels' depths err with it. The edges' error also passes into the formation energies of charged states, and of those with a shallow or localised carrier.", "The remaining notes are on the crystal's structure and ground state.", "The gap in r²SCAN is typically 20 to 30% too narrow, by our tests."], "caution": "Some of these results are doubtful; see the notes after them.", "structure": {"cell": {"a": 3.889, "c": 12.584}, "sites": [["Sr", "4e", 0, 0, 0.3547], ["Ti", "2a", 0, 0, 0], ["O", "4c", 0, 0.5, 0], ["O", "4e", 0, 0, 0.1579]], "relaxed_in": "r²SCAN", "starting_structure": "a measured one from the Crystallography Open Database"}, "values": {"host_band_gap_eV": 3.52, "stable_charges": null, "transition_levels": [{"charges": "+2/+1", "above_valence_band_eV": null, "below_conduction_band_eV": null}, {"charges": "+1/0", "above_valence_band_eV": null, "below_conduction_band_eV": null}], "formation_energy_with_fermi_level_at_valence_band_top_eV": {"+2": -6.38, "+1": null, "0": null}, "formation_energy_with_fermi_level_in_mid_gap_eV": -2.86, "growth_for_these_energies": {"favours_the_defect": "most", "chemical_potentials_from_elements_at_0_K_eV": {"O": -5.69}, "in_equilibrium_with": ["solid SrO from the Materials Project", "solid Ti₃O from the Materials Project"]}, "opposite_growth": {"chemical_potentials_from_elements_at_0_K_eV": {"O": -1.1}, "in_equilibrium_with": ["O₂ gas at 1000 K and 1 bar"], "adds_to_formation_energy_eV": 4.59}}, "ground_state": {"method": "r²SCAN", "program": "our DFT code", "energy_above_hull_meV_per_atom": 0, "magnetic_order": "none"}, "notes_on_the_results": {"notes": ["Aligned by the mean electrostatic potential, HSE06's valence-band top lies 0.70 eV below r²SCAN's, and its conduction-band bottom 0.41 eV above r²SCAN's, whose gap is 2.41 eV with the supercell's settings. Unless it is said below, a deep level stays put while those edges move, so its depth changes by that edge's shift.", "The level (+2/+1) isn't settled, and came out shallow: a hydrogen-like model with a calculated band mass of 0.66 free-electron masses binds it by roughly 0.015 eV. The level (+1/0) isn't settled, and came out shallow: a hydrogen-like model with a calculated band mass of 0.66 free-electron masses binds it by under 0.01 eV.", "At a charge of +2, its nearest Ti (at first 1.99 Å away) moves about 0.2 Å outwards.", "Where a closed shell's last filled and first empty orbitals lay close in energy and were at least partly localised, our DFT code relaxed it in r²SCAN both without spin and as a triplet. For the charge of 0, where they lay 0.02 eV apart, the triplet puts an electron into the conduction band, and so isn't counted as a state of the defect; its total energy is 0.46 eV lower than the closed shell's. With the true, wider gap the defect might hold such a triplet, so the spin at 0 is unsure in r²SCAN. No state with opposed spins and no net moment was sought.", "For the charge of 0 the higher spin is passed over only for how its spread carriers are counted. With the true, wider gap the defect might hold them otherwise than in r²SCAN, and that spin might then be the lower. So the energy at a charge of 0 turns on that, and isn't settled. That leaves the list of stable charges and the levels (+2/+1) and (+1/0) unsettled.", "No run was made at a negative charge, since the search stops where PBEsol shows no level of the defect's own for more electrons, so such a state isn't ruled out.", "These numbers aren't settled, and are only for information. The charges that came out stable are +2, +1 and 0. With the Fermi level at the valence-band top, the formation energy came out at −2.88 eV at a charge of +1 and 0.64 eV at 0. Counted from the valence-band top, the runs put the level (+2/+1) at 3.50 eV and the level (+1/0) at 3.52 eV.", "O₂ is taken as no richer than at 1000 K and 1 bar, and all else is at 0 K. With the Fermi level less than 3.19 eV above the valence-band top its energy is below zero, so it would form until it had pushed the Fermi level back.", "The remaining notes are on the crystal's structure and ground state.", "Learned potentials relaxed some other structures of this formula and put them higher, and DFT didn't calculate them, so one may still be lower."]}, "run_times": {"this_property": ["Our DFT code, r²SCAN single point (7 atoms, 100 k-points): 4 s on 4 vCPUs (Intel Xeon 6975P-C).", "Our DFT code, HSE06 single point with band energies (7 atoms, 147 k-points, bands at 4 k-points): 29 s on 16 vCPUs (AMD EPYC).", "Our DFT code, r²SCAN single point with band energies (7 atoms, 243 k-points, bands at 4 k-points): 5 s on 4 vCPUs (AMD EPYC).", "Our DFT code, r²SCAN DFPT Γ-point phonons, permittivity and Born charges with their ground state (7 atoms, 147 k-points, further k-points of its own for the field's response): 22 s on 4 vCPUs (Intel Xeon 6975P-C).", "pydefect, finite-size charge corrections, 6 runs: 2 to 4 s each on 4 vCPUs (AMD EPYC), summing to 16 s.", "Our DFT code, r²SCAN relaxation of a supercell's atoms, to compare its spins, 2 runs (62 atoms, 1 k-point): 58 s (2 steps) and 2.8 min (spin-polarised, 4 steps) on 4 vCPUs (Intel Xeon).", "Its runs, timed or not, include those on the perfect crystal, and any on an element, but not those behind its hull of competing phases."]}}